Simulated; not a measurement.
{"formula": "Ga2S3", "space_group": "Cc", "property": "surface energy and band edges", "of": {"face": "(1 1 0)", "terminations": ["S, with S at 0.96 Å and Ga at 1.21 Å beneath it as cut", "S, with Ga at 0.63 Å and S at 0.93 Å beneath it as cut"]}, "method": {"name": "r²SCAN on a slab, with HSE06 for the band edges that are marked so", "program": "dft", "known_error": "We haven't tested such a face's values against measurement."}, "notes": ["The cut breaks 4.9 Ga–S (2.20 to 2.33 Å) bonds per nm², for the two new faces together.", "The slab's two sides differ, so its energy and stress are their means, and any pair of numbers is in the order of the terminations.", "The slab is bare and stoichiometric. A learned potential (PET-OMat) chose its cut and starting positions, from which r²SCAN relaxed it, with its middle held. A reconstruction may have been missed.", "The remaining notes are on the crystal's structure and ground state.", "The gap in r²SCAN is typically 20 to 30% too narrow, by our tests."], "caution": "Some of these results are doubtful; see the notes after them.", "structure": {"cell": {"a": 11.254, "b": 6.458, "c": 7.059, "beta": 121.07}, "sites": [["Ga", "4a", 0, 0.0664, 0], ["Ga", "4a", 0.1591, 0.4023, 0.4903], ["S", "4a", 0.0303, 0.4128, 0.1076], ["S", "4a", 0.2021, 0.0893, 0.6343], ["S", "4a", 0.3631, 0.413, 0.117]], "relaxed_in": "r²SCAN", "starting_structure": "a measured one from the Crystallography Open Database", "slab": {"atoms": 40, "thickness_A": 21.5, "surface_cell": {"a": 6.49, "b": 7.06, "gamma": 116.6}}}, "values": {"mean_surface_energy_J_per_m2": 0.55, "ionisation_energy_eV": null, "electron_affinity_eV": null, "mean_tensile_surface_stress_averaged_over_directions_N_per_m": 0.1, "outer_atoms_move_out_from_slab_middle_A": [{"S": 0.0}, {"S": 0.23}]}, "ground_state": {"method": "r²SCAN", "program": "dft", "energy_above_hull_meV_per_atom": 0, "magnetic_order": "none"}, "notes_on_the_results": {"notes": ["Once relaxed, the slab seems to have an electric field inside, which tilts its levels from one face to the other. So its levels are unreliable, and aren't given as values.", "Relaxing forms new Ga–S bonds of 2.29 Å in place of severed ones.", "It moves S atoms by up to 1.6 Å, so the values are of a face that has rearranged, and may no longer end as it was cut.", "The slab has a gap of at most 0.2 eV, because its faces have states of their own or charge passes between them. Moments or a larger reconstruction could widen the gap and lower the energy."]}, "run_times": {"this_property": ["The learned potential PET-OMat, first guess at the structure, which DFT may not use (10 atoms): 11 s on 4 vCPUs (AMD EPYC).", "The learned potential PET-OMat, screening and relaxations of candidate slabs, 4 runs (at most 128 atoms): from 77 s (1 face) to 3.9 min (14 faces) on 16 vCPUs, summing to 8.0 min.", "r²SCAN relaxation in a fixed cell, 5 runs (cell with vacuum): from 95 s (40 atoms, 6 k-points, 6 steps) to 19 min (40 atoms, 36 k-points, 10 steps) on 16 vCPUs, summing to 33 min.", "r²SCAN single point, 12 runs: from 14 s (30 atoms, 12 k-points, cell with vacuum) to 9.1 min (60 atoms, 45 k-points, cell with vacuum) on 16 vCPUs (AMD EPYC), summing to 27 min.", "r²SCAN single point, 6 runs: from 9 s (10 atoms, 60 k-points) to 80 s (40 atoms, 4 k-points, cell with vacuum) on 4 vCPUs (AMD EPYC), summing to 2.5 min.", "r²SCAN single point with band energies, 2 runs (cell with vacuum): 3.0 min (60 atoms, 9 k-points, bands at 17 k-points) and 3.7 min (40 atoms, 72 k-points, bands at 20 k-points) on 16 vCPUs (AMD EPYC).", "r²SCAN single point with band energies, 2 runs (10 atoms, bands at 1 k-point): 7 s (48 k-points) and 7 s (36 k-points) on 4 vCPUs (AMD EPYC).", "HSE06 single point with band energies (10 atoms, 48 k-points, bands at 3 k-points): 72 s on 16 vCPUs (AMD EPYC).", "HSE06 single point, 2 runs (cell with vacuum): 7.4 min (40 atoms, 4 k-points) and 14 min (30 atoms, 12 k-points) on 16 vCPUs (AMD EPYC).", "Together these used 26 vCPU-hours.", "These runs were for 4 cuts of its faces together."]}}